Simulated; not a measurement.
{"material": "amorphous B₀.₅Mg₀.₅O₀.₉₁N₀.₂₃ on 4H-SiC", "family": "amorphous insulators on GaN and silicon carbide", "design": {"channel": "4H-SiC", "host": "B", "guest": "Mg", "share": 0.5, "nitrogen": 0.2}, "what": "one periodic stack of amorphous B₀.₅Mg₀.₅O₀.₉₁N₀.₂₃ and 4H-SiC(0001), with two interfaces", "formula": "Mg30B30C120H24N16O63Si120", "method": "Quenched from the melt with the learned potential PET-MAD, and partly relaxed in r²SCAN with the channel's inner planes held. The barriers use this stack's line-up, HSE06 edges for the channel, and dielectric-dependent PBE0 edges for the vibrating glass. The channel is two mirrored halves, whose backs are capped with hydrogen and face each other across a gap.", "check_against_measurements": {"summary": "Barriers for holes were compared with 18 photoemission values from three groups, mostly of simple oxides on GaN. A change of insulator within one group's values was 0.63 eV off, against 1.03 eV for predicting no change, but among the metal oxides alone it was hardly better than predicting no change. Barriers for electrons failed the same check (1.6 eV off, no better than no change), and oxynitrides, the interface's own dipole and the other properties are unchecked.", "properties": {"barrier for holes": {"bar": "missed, with an error in a change of 0.63 eV, where 0.5 was allowed and predicting no change gives 1.03", "least_change_taken_as_resolved": "0.65 eV"}}, "failed": {"barrier for electrons": "an error in a change of 1.63 eV, against a bar of 0.50 and 1.60 for predicting no change"}}, "known_limit": "Against 12 measured cases on GaN and SiC, ten of this method's conduction edges were within about 0.8 eV, as often high as low. MgO's was about 3 eV too low, and that of an oxide of Al and Ti 1.5 eV too high. So a change in the barrier for electrons between insulators was no better than predicting none.", "caveats": ["By our own rule, a cell is partly crystallised if its cations' strongest Bragg peak is over half a perfect crystal's. Glassy ones have 0.15 to 0.4 of it, and some lie between.", "The hybrid's gaps of these glasses can miss those of real films by about 2 eV either way. Silica's is 9.9 eV against a measured 8.9 (Afanas'ev and Stesmans, 2000), and MgO's barriers on GaN are 2.3 eV for holes and 0.1 for electrons, against a measured 1.2 and 2.8 (Supardan and colleagues, 2019)."], "why_null": "On GaN, this method put the conduction edge about 3 eV too low for MgO, and 1.5 eV too high for an oxide of Al and Ti, so it gives no barrier for electrons for insulators like those.", "quench_ps": 14.1, "partly_crystallised": false, "strongest_bragg_peak_of_the_cations": 0.17, "barriers_ev": {"electrons": null, "holes": 2.218}, "r2scan_gap_at_one_k_point_ev": 0.513, "largest_force_left_ev_angstrom": 0.095, "structure_from_learned_potential": {"lattice_angstrom": [[9.228, 5.328, 0.0], [-9.228, 5.328, 0.0], [0.0, 0.0, 45.502]], "sites_fractional": [["Si", 0.9937, 0.5022, 0.6012], ["Si", 0.1626, 0.8353, 0.6008], ["Si", 0.9988, 0.9938, 0.6], ["Si", 0.1645, 0.3401, 0.6028], ["Si", 0.3327, 0.6686, 0.6021], ["Si", 0.3337, 0.168, 0.5946], ["Si", 0.5012, 0.5012, 0.6047], ["Si", 0.6669, 0.833, 0.6052], ["Si", 0.5026, 0.9999, 0.603], ["Si", 0.6675, 0.3319, 0.6015], ["Si", 0.8395, 0.6693, 0.5998], ["Si", 0.8348, 0.1692, 0.6036], ["C", 0.1643, 0.6687, 0.5888], ["C", 0.3338, 0.0001, 0.5886], ["C", 0.1654, 0.1686, 0.5897], ["C", 0.3355, 0.5015, 0.5891], ["C", 0.5019, 0.834, 0.5891], ["C", 0.5003, 0.3354, 0.5887], ["C", 0.6671, 0.667, 0.59], ["C", 0.8336, 0.9991, 0.5892], ["C", 0.666, 0.1653, 0.5883], ["C", 0.8296, 0.4989, 0.5868], ["C", 0.0022, 0.8353, 0.5852], ["C", 0.9994, 0.3376, 0.5883], ["Si", 0.1659, 0.6665, 0.5469], ["Si", 0.3337, 0.9995, 0.5461], ["Si", 0.1658, 0.1673, 0.5463], ["Si", 0.3341, 0.5009, 0.5474], ["Si", 0.5014, 0.8337, 0.5475], ["Si", 0.5007, 0.3346, 0.5463], ["Si", 0.666, 0.6671, 0.5477], ["Si", 0.8322, 0.9991, 0.5474], ["Si", 0.6671, 0.1661, 0.5472], ["Si", 0.8329, 0.4994, 0.5461], ["Si", 0.9999, 0.8332, 0.5453], ["Si", 0.9996, 0.3345, 0.547], ["C", 0.1667, 0.5, 0.5332], ["C", 0.3333, 0.8333, 0.5332], ["C", 0.1667, 1.0, 0.5332], ["C", 0.3333, 0.3333, 0.5332], ["C", 0.5, 0.6667, 0.5332], ["C", 0.5, 0.1667, 0.5332], ["C", 0.6667, 0.5, 0.5332], ["C", 0.8333, 0.8333, 0.5332], ["C", 0.6667, 1.0, 0.5332], ["C", 0.8333, 0.3333, 0.5332], ["C", 0.0, 0.6667, 0.5332], ["C", 0.0, 0.1667, 0.5332], ["Si", 0.1667, 0.5, 0.4916], ["Si", 0.3333, 0.8333, 0.4916], ["Si", 0.1667, 1.0, 0.4916], ["Si", 0.3333, 0.3333, 0.4916], ["Si", 0.5, 0.6667, 0.4916], ["Si", 0.5, 0.1667, 0.4916], ["Si", 0.6667, 0.5, 0.4916], ["Si", 0.8333, 0.8333, 0.4916], ["Si", 0.6667, 1.0, 0.4916], ["Si", 0.8333, 0.3333, 0.4916], ["Si", 0.0, 0.6667, 0.4916], ["Si", 0.0, 0.1667, 0.4916], ["C", 0.1667, 0.6667, 0.4777], ["C", 0.3333, 0.0, 0.4777], ["C", 0.1667, 0.1667, 0.4777], ["C", 0.3333, 0.5, 0.4777], ["C", 0.5, 0.8333, 0.4777], ["C", 0.5, 0.3333, 0.4777], ["C", 0.6667, 0.6667, 0.4777], ["C", 0.8333, 0.0, 0.4777], ["C", 0.6667, 0.1667, 0.4777], ["C", 0.8333, 0.5, 0.4777], ["C", 0.0, 0.8333, 0.4777], ["C", 0.0, 0.3333, 0.4777], ["Si", 0.1667, 0.6667, 0.4362], ["Si", 0.3333, 0.0, 0.4362], ["Si", 0.1667, 0.1667, 0.4362], ["Si", 0.3333, 0.5, 0.4362], ["Si", 0.5, 0.8333, 0.4362], ["Si", 0.5, 0.3333, 0.4362], ["Si", 0.6667, 0.6667, 0.4362], ["Si", 0.8333, 0.0, 0.4362], ["Si", 0.6667, 0.1667, 0.4362], ["Si", 0.8333, 0.5, 0.4362], ["Si", 0.0, 0.8333, 0.4362], ["Si", 0.0, 0.3333, 0.4362], ["C", 1.0, 0.5, 0.4225], ["C", 0.1667, 0.8333, 0.4225], ["C", 0.0, 0.0, 0.4225], ["C", 0.1667, 0.3333, 0.4225], ["C", 0.3333, 0.6667, 0.4225], ["C", 0.3333, 0.1667, 0.4225], ["C", 0.5, 0.5, 0.4225], ["C", 0.6667, 0.8333, 0.4225], ["C", 0.5, 1.0, 0.4225], ["C", 0.6667, 0.3333, 0.4225], ["C", 0.8333, 0.6667, 0.4225], ["C", 0.8333, 0.1667, 0.4225], ["Si", 1.0, 0.5, 0.3809], ["Si", 0.1667, 0.8333, 0.3809], ["Si", 0.0, 0.0, 0.3809], ["Si", 0.1667, 0.3333, 0.3809], ["Si", 0.3333, 0.6667, 0.3809], ["Si", 0.3333, 0.1667, 0.3809], ["Si", 0.5, 0.5, 0.3809], ["Si", 0.6667, 0.8333, 0.3809], ["Si", 0.5, 1.0, 0.3809], ["Si", 0.6667, 0.3333, 0.3809], ["Si", 0.8333, 0.6667, 0.3809], ["Si", 0.8333, 0.1667, 0.3809], ["C", 0.1667, 0.6667, 0.3671], ["C", 0.3333, 0.0, 0.3671], ["C", 0.1667, 0.1667, 0.3671], ["C", 0.3333, 0.5, 0.3671], ["C", 0.5, 0.8333, 0.3671], ["C", 0.5, 0.3333, 0.3671], ["C", 0.6667, 0.6667, 0.3671], ["C", 0.8333, 0.0, 0.3671], ["C", 0.6667, 0.1667, 0.3671], ["C", 0.8333, 0.5, 0.3671], ["C", 0.0, 0.8333, 0.3671], ["C", 0.0, 0.3333, 0.3671], ["H", 0.1667, 0.6667, 0.3435], ["H", 0.3333, 0.0, 0.3435], ["H", 0.1667, 0.1667, 0.3435], ["H", 0.3333, 0.5, 0.3435], ["H", 0.5, 0.8333, 0.3435], ["H", 0.5, 0.3333, 0.3435], ["H", 0.6667, 0.6667, 0.3435], ["H", 0.8333, 0.0, 0.3435], ["H", 0.6667, 0.1667, 0.3435], ["H", 0.8333, 0.5, 0.3435], ["H", 0.0, 0.8333, 0.3435], ["H", 0.0, 0.3333, 0.3435], ["Si", 0.9957, 0.5029, 0.9975], ["Si", 0.1692, 0.8378, 0.9964], ["Si", 0.0049, 0.0046, 0.9984], ["Si", 0.1604, 0.335, 0.002], ["Si", 0.3384, 0.6731, 0.9999], ["Si", 0.3356, 0.1753, 0.9991], ["Si", 0.5003, 0.499, 0.0003], ["Si", 0.6618, 0.8359, 0.001], ["Si", 0.5039, 0.0073, 0.9996], ["Si", 0.662, 0.3368, 0.0014], ["Si", 0.8275, 0.6703, 0.998], ["Si", 0.8368, 0.1711, 0.9999], ["C", 0.1665, 0.6691, 0.0111], ["C", 0.3326, 0.004, 0.0122], ["C", 0.1669, 0.1701, 0.0139], ["C", 0.3329, 0.5021, 0.0127], ["C", 0.4993, 0.8388, 0.015], ["C", 0.4985, 0.3352, 0.0155], ["C", 0.6632, 0.669, 0.0136], ["C", 0.8346, 0.001, 0.0127], ["C", 0.6696, 0.1721, 0.0137], ["C", 0.8315, 0.5045, 0.0127], ["C", 0.0006, 0.8347, 0.0117], ["C", 0.9979, 0.3396, 0.0146], ["Si", 0.1663, 0.6673, 0.0542], ["Si", 0.3327, 0.0004, 0.0544], ["Si", 0.1667, 0.1667, 0.0553], ["Si", 0.3335, 0.5005, 0.0551], ["Si", 0.4997, 0.8344, 0.0558], ["Si", 0.4995, 0.3332, 0.0561], ["Si", 0.6663, 0.6669, 0.0552], ["Si", 0.8339, 0.0001, 0.0549], ["Si", 0.6673, 0.1676, 0.0553], ["Si", 0.8334, 0.501, 0.0548], ["Si", 0.0004, 0.8335, 0.0542], ["Si", 0.9992, 0.3348, 0.0556], ["C", 0.1667, 0.5, 0.069], ["C", 0.3333, 0.8333, 0.069], ["C", 0.1667, 1.0, 0.069], ["C", 0.3333, 0.3333, 0.069], ["C", 0.5, 0.6667, 0.069], ["C", 0.5, 0.1667, 0.069], ["C", 0.6667, 0.5, 0.069], ["C", 0.8333, 0.8333, 0.069], ["C", 0.6667, 1.0, 0.069], ["C", 0.8333, 0.3333, 0.069], ["C", 0.0, 0.6667, 0.069], ["C", 0.0, 0.1667, 0.069], ["Si", 0.1667, 0.5, 0.1107], ["Si", 0.3333, 0.8333, 0.1107], ["Si", 0.1667, 1.0, 0.1107], ["Si", 0.3333, 0.3333, 0.1107], ["Si", 0.5, 0.6667, 0.1107], ["Si", 0.5, 0.1667, 0.1107], ["Si", 0.6667, 0.5, 0.1107], ["Si", 0.8333, 0.8333, 0.1107], ["Si", 0.6667, 1.0, 0.1107], ["Si", 0.8333, 0.3333, 0.1107], ["Si", 0.0, 0.6667, 0.1107], ["Si", 0.0, 0.1667, 0.1107], ["C", 0.1667, 0.6667, 0.1245], ["C", 0.3333, 0.0, 0.1245], ["C", 0.1667, 0.1667, 0.1245], ["C", 0.3333, 0.5, 0.1245], ["C", 0.5, 0.8333, 0.1245], ["C", 0.5, 0.3333, 0.1245], ["C", 0.6667, 0.6667, 0.1245], ["C", 0.8333, 0.0, 0.1245], ["C", 0.6667, 0.1667, 0.1245], ["C", 0.8333, 0.5, 0.1245], ["C", 0.0, 0.8333, 0.1245], ["C", 0.0, 0.3333, 0.1245], ["Si", 0.1667, 0.6667, 0.166], ["Si", 0.3333, 0.0, 0.166], ["Si", 0.1667, 0.1667, 0.166], ["Si", 0.3333, 0.5, 0.166], ["Si", 0.5, 0.8333, 0.166], ["Si", 0.5, 0.3333, 0.166], ["Si", 0.6667, 0.6667, 0.166], ["Si", 0.8333, 0.0, 0.166], ["Si", 0.6667, 0.1667, 0.166], ["Si", 0.8333, 0.5, 0.166], ["Si", 0.0, 0.8333, 0.166], ["Si", 0.0, 0.3333, 0.166], ["C", 1.0, 0.5, 0.1797], ["C", 0.1667, 0.8333, 0.1797], ["C", 0.0, 0.0, 0.1797], ["C", 0.1667, 0.3333, 0.1797], ["C", 0.3333, 0.6667, 0.1797], ["C", 0.3333, 0.1667, 0.1797], ["C", 0.5, 0.5, 0.1797], ["C", 0.6667, 0.8333, 0.1797], ["C", 0.5, 1.0, 0.1797], ["C", 0.6667, 0.3333, 0.1797], ["C", 0.8333, 0.6667, 0.1797], ["C", 0.8333, 0.1667, 0.1797], ["Si", 1.0, 0.5, 0.2213], ["Si", 0.1667, 0.8333, 0.2213], ["Si", 0.0, 0.0, 0.2213], ["Si", 0.1667, 0.3333, 0.2213], ["Si", 0.3333, 0.6667, 0.2213], ["Si", 0.3333, 0.1667, 0.2213], ["Si", 0.5, 0.5, 0.2213], ["Si", 0.6667, 0.8333, 0.2213], ["Si", 0.5, 1.0, 0.2213], ["Si", 0.6667, 0.3333, 0.2213], ["Si", 0.8333, 0.6667, 0.2213], ["Si", 0.8333, 0.1667, 0.2213], ["C", 0.1667, 0.6667, 0.2352], ["C", 0.3333, 0.0, 0.2352], ["C", 0.1667, 0.1667, 0.2352], ["C", 0.3333, 0.5, 0.2352], ["C", 0.5, 0.8333, 0.2352], ["C", 0.5, 0.3333, 0.2352], ["C", 0.6667, 0.6667, 0.2352], ["C", 0.8333, 0.0, 0.2352], ["C", 0.6667, 0.1667, 0.2352], ["C", 0.8333, 0.5, 0.2352], ["C", 0.0, 0.8333, 0.2352], ["C", 0.0, 0.3333, 0.2352], ["H", 0.1667, 0.6667, 0.2587], ["H", 0.3333, 0.0, 0.2587], ["H", 0.1667, 0.1667, 0.2587], ["H", 0.3333, 0.5, 0.2587], ["H", 0.5, 0.8333, 0.2587], ["H", 0.5, 0.3333, 0.2587], ["H", 0.6667, 0.6667, 0.2587], ["H", 0.8333, 0.0, 0.2587], ["H", 0.6667, 0.1667, 0.2587], ["H", 0.8333, 0.5, 0.2587], ["H", 0.0, 0.8333, 0.2587], ["H", 0.0, 0.3333, 0.2587], ["Mg", 0.949, 0.7413, 0.8723], ["B", 0.2972, 0.9576, 0.7175], ["O", 0.835, 0.5567, 0.8475], ["Mg", 0.5844, 0.7941, 0.6822], ["N", 0.8576, 0.5645, 0.6824], ["O", 0.4895, 0.9942, 0.6387], ["B", 0.479, 0.9089, 0.8362], ["B", 0.6364, 0.5009, 0.7979], ["N", 0.1858, 0.9052, 0.7406], ["O", 0.5116, 0.8446, 0.9241], ["O", 0.5465, 0.3545, 0.7941], ["O", 0.788, 0.9321, 0.814], ["O", 0.3578, 0.1107, 0.7161], ["Mg", 0.8919, 0.5644, 0.7771], ["B", 0.4461, 0.2739, 0.8998], ["Mg", 0.4463, 0.7507, 0.8875], ["B", 0.1134, 0.769, 0.7579], ["Mg", 0.9313, 0.8472, 0.9377], ["N", 0.0333, 0.2574, 0.919], ["O", 0.9255, 0.1992, 0.7884], ["O", 0.0898, 0.4217, 0.7666], ["B", 0.3446, 0.2556, 0.8457], ["B", 0.4965, 0.4979, 0.8736], ["O", 0.3742, 0.3979, 0.7455], ["N", 0.4129, 0.3339, 0.8739], ["O", 0.0777, 0.7801, 0.7861], ["N", 0.1939, 0.663, 0.8909], ["O", 0.5287, 0.3694, 0.9221], ["O", 0.7269, 0.593, 0.7782], ["Mg", 0.3022, 0.4993, 0.8307], ["O", 0.518, 0.8076, 0.7668], ["N", 0.8553, 0.1819, 0.9624], ["Mg", 0.6618, 0.1584, 0.6596], ["O", 0.1251, 0.0897, 0.7548], ["B", 0.2099, 0.0288, 0.76], ["O", 0.934, 0.6939, 0.913], ["B", 0.9036, 0.5789, 0.652], ["O", 0.1599, 0.3505, 0.6381], ["O", 0.3977, 0.5905, 0.7928], ["N", 0.357, 0.2028, 0.9609], ["B", 0.8988, 0.7039, 0.694], ["N", 0.6506, 0.5692, 0.8789], ["B", 0.1143, 0.2236, 0.6975], ["O", 0.9692, 0.506, 0.6384], ["Mg", 0.0011, 0.3564, 0.6612], ["O", 0.2944, 0.3144, 0.8253], ["O", 0.4846, 0.3597, 0.704], ["Mg", 0.1782, 0.1972, 0.9413], ["B", 0.7621, 0.7818, 0.731], ["O", 0.7874, 0.2189, 0.907], ["Mg", 0.6227, 0.4252, 0.669], ["N", 0.2488, 0.327, 0.6968], ["O", 0.1543, 0.8513, 0.6376], ["O", 0.6353, 0.8338, 0.9647], ["B", 0.7071, 0.5532, 0.852], ["O", 0.0307, 0.996, 0.8166], ["Mg", 0.3647, 0.0261, 0.9437], ["B", 0.9724, 0.3422, 0.7855], ["B", 0.4994, 0.7927, 0.9513], ["B", 0.7083, 0.2535, 0.7551], ["O", 0.1266, 0.5251, 0.6899], ["O", 0.9936, 0.8348, 0.6796], ["B", 0.1356, 0.5498, 0.7516], ["O", 0.4985, 0.4905, 0.6408], ["N", 0.8901, 0.6878, 0.6356], ["Mg", 0.6511, 0.9615, 0.7417], ["B", 0.7851, 0.8892, 0.8825], ["O", 0.8237, 0.9104, 0.746], ["B", 0.9357, 0.2845, 0.9026], ["B", 0.9974, 0.2524, 0.9494], ["Mg", 0.4518, 0.0771, 0.8665], ["O", 0.4343, 0.5783, 0.8646], ["N", 0.9772, 0.1107, 0.6954], ["O", 0.8218, 0.9085, 0.9117], ["B", 0.2341, 0.7764, 0.8678], ["N", 0.8403, 0.1732, 0.64], ["Mg", 0.7171, 0.5766, 0.9232], ["Mg", 0.339, 0.2937, 0.7835], ["B", 0.4777, 0.2228, 0.7035], ["Mg", 0.9289, 0.4688, 0.7136], ["Mg", 0.9367, 0.4554, 0.841], ["Mg", 0.3161, 0.8287, 0.6592], ["B", 0.903, 0.9398, 0.8316], ["O", 0.1795, 0.8437, 0.9594], ["N", 0.3852, 0.8678, 0.86], ["O", 0.3868, 0.6471, 0.6906], ["O", 0.3681, 0.6926, 0.9638], ["Mg", 0.4515, 0.6092, 0.7482], ["O", 0.4958, 0.8074, 0.8196], ["Mg", 0.1726, 0.9375, 0.8193], ["O", 0.7133, 0.0086, 0.6977], ["O", 0.9798, 0.4985, 0.9609], ["N", 0.8752, 0.875, 0.8599], ["Mg", 0.6471, 0.7526, 0.8405], ["O", 0.8706, 0.2688, 0.6983], ["O", 0.1323, 0.3199, 0.966], ["B", 0.8515, 0.1345, 0.6993], ["O", 0.655, 0.8758, 0.8733], ["O", 0.8617, 0.7384, 0.7212], ["Mg", 0.7269, 0.0134, 0.9307], ["O", 0.8124, 0.6769, 0.9626], ["O", 0.6274, 0.7198, 0.7196], ["O", 0.9065, 0.4071, 0.8], ["Mg", 0.953, 0.0307, 0.781], ["O", 0.9998, 0.9615, 0.636], ["O", 0.778, 0.3812, 0.7449], ["O", 0.6301, 0.558, 0.8264], ["O", 0.0268, 0.0172, 0.9624], ["Mg", 0.0209, 0.96, 0.7207], ["O", 0.1469, 0.5246, 0.845], ["Mg", 0.8634, 0.0108, 0.6553], ["B", 0.4976, 0.3405, 0.9539], ["O", 0.4031, 0.1297, 0.9032], ["O", 0.2638, 0.5941, 0.7351], ["B", 0.4672, 0.7374, 0.7923], ["O", 0.3075, 0.0819, 0.7821], ["N", 0.0574, 0.6225, 0.7466], ["O", 0.5842, 0.2258, 0.6887], ["O", 0.3302, 0.8829, 0.6991], ["O", 0.6765, 0.8376, 0.6417], ["N", 0.638, 0.1208, 0.7661], ["B", 0.3641, 0.3594, 0.7174], ["B", 0.008, 0.8338, 0.6475], ["B", 0.2546, 0.5926, 0.7044], ["O", 0.6662, 0.3337, 0.6366], ["Mg", 0.0855, 0.6645, 0.9319], ["Mg", 0.794, 0.3184, 0.945], ["O", 0.5158, 0.0155, 0.9642], ["O", 0.6402, 0.3394, 0.9645], ["O", 0.5637, 0.0559, 0.8286], ["B", 0.1234, 0.5314, 0.8749], ["O", 0.5078, 0.4755, 0.9645], ["O", 0.327, 0.6707, 0.6375], ["Mg", 0.503, 0.1554, 0.7976], ["Mg", 0.3275, 0.4954, 0.6599], ["Mg", 0.7268, 0.0722, 0.804], ["O", 0.3483, 0.1307, 0.8389], ["O", 0.9886, 0.4032, 0.882], ["O", 0.1368, 0.8042, 0.8538]]}, "structure_after_r2scan": {"lattice_angstrom": [[9.228, 5.328, 0.0], [-9.228, 5.328, 0.0], [0.0, 0.0, 45.502]], "sites_fractional": [["Si", 0.9948, 0.4999, 0.6015], ["Si", 0.1632, 0.8334, 0.601], ["Si", 0.9991, 0.9909, 0.6007], ["Si", 0.1651, 0.3372, 0.6031], ["Si", 0.3332, 0.666, 0.6027], ["Si", 0.334, 0.1662, 0.5949], ["Si", 0.5018, 0.4984, 0.605], ["Si", 0.6667, 0.8305, 0.6057], ["Si", 0.502, 0.998, 0.603], ["Si", 0.6677, 0.3298, 0.6018], ["Si", 0.84, 0.6668, 0.6006], ["Si", 0.8357, 0.1662, 0.6044], ["C", 0.1652, 0.6667, 0.589], ["C", 0.3338, 0.9984, 0.5884], ["C", 0.1652, 0.1661, 0.5897], ["C", 0.3358, 0.4994, 0.5893], ["C", 0.5017, 0.8319, 0.5893], ["C", 0.5008, 0.3333, 0.5887], ["C", 0.6679, 0.6651, 0.5904], ["C", 0.8339, 0.9968, 0.5896], ["C", 0.6669, 0.1637, 0.5886], ["C", 0.8304, 0.4969, 0.5871], ["C", 0.002, 0.8329, 0.5856], ["C", 0.9998, 0.3351, 0.5886], ["Si", 0.1659, 0.6662, 0.5471], ["Si", 0.3337, 0.9993, 0.5461], ["Si", 0.1658, 0.1668, 0.5464], ["Si", 0.3342, 0.5006, 0.5476], ["Si", 0.5016, 0.8333, 0.5477], ["Si", 0.5007, 0.3341, 0.5464], ["Si", 0.6663, 0.6668, 0.5479], ["Si", 0.8323, 0.9986, 0.5477], ["Si", 0.6674, 0.1658, 0.5474], ["Si", 0.8329, 0.499, 0.5464], ["Si", 0.9998, 0.8328, 0.5456], ["Si", 0.9997, 0.3341, 0.5473], ["C", 0.1667, 0.5, 0.5332], ["C", 0.3333, 0.8333, 0.5332], ["C", 0.1667, 1.0, 0.5332], ["C", 0.3333, 0.3333, 0.5332], ["C", 0.5, 0.6667, 0.5332], ["C", 0.5, 0.1667, 0.5332], ["C", 0.6667, 0.5, 0.5332], ["C", 0.8333, 0.8333, 0.5332], ["C", 0.6667, 1.0, 0.5332], ["C", 0.8333, 0.3333, 0.5332], ["C", 0.0, 0.6667, 0.5332], ["C", 0.0, 0.1667, 0.5332], ["Si", 0.1667, 0.5, 0.4916], ["Si", 0.3333, 0.8333, 0.4916], ["Si", 0.1667, 1.0, 0.4916], ["Si", 0.3333, 0.3333, 0.4916], ["Si", 0.5, 0.6667, 0.4916], ["Si", 0.5, 0.1667, 0.4916], ["Si", 0.6667, 0.5, 0.4916], ["Si", 0.8333, 0.8333, 0.4916], ["Si", 0.6667, 1.0, 0.4916], ["Si", 0.8333, 0.3333, 0.4916], ["Si", 0.0, 0.6667, 0.4916], ["Si", 0.0, 0.1667, 0.4916], ["C", 0.1667, 0.6667, 0.4777], ["C", 0.3333, 0.0, 0.4777], ["C", 0.1667, 0.1667, 0.4777], ["C", 0.3333, 0.5, 0.4777], ["C", 0.5, 0.8333, 0.4777], ["C", 0.5, 0.3333, 0.4777], ["C", 0.6667, 0.6667, 0.4777], ["C", 0.8333, 0.0, 0.4777], ["C", 0.6667, 0.1667, 0.4777], ["C", 0.8333, 0.5, 0.4777], ["C", 0.0, 0.8333, 0.4777], ["C", 0.0, 0.3333, 0.4777], ["Si", 0.1667, 0.6667, 0.4362], ["Si", 0.3333, 0.0, 0.4362], ["Si", 0.1667, 0.1667, 0.4362], ["Si", 0.3333, 0.5, 0.4362], ["Si", 0.5, 0.8333, 0.4362], ["Si", 0.5, 0.3333, 0.4362], ["Si", 0.6667, 0.6667, 0.4362], ["Si", 0.8333, 0.0, 0.4362], ["Si", 0.6667, 0.1667, 0.4362], ["Si", 0.8333, 0.5, 0.4362], ["Si", 0.0, 0.8333, 0.4362], ["Si", 0.0, 0.3333, 0.4362], ["C", 1.0, 0.5, 0.4225], ["C", 0.1667, 0.8333, 0.4225], ["C", 0.0, 0.0, 0.4225], ["C", 0.1667, 0.3333, 0.4225], ["C", 0.3333, 0.6667, 0.4225], ["C", 0.3333, 0.1667, 0.4225], ["C", 0.5, 0.5, 0.4225], ["C", 0.6667, 0.8333, 0.4225], ["C", 0.5, 1.0, 0.4225], ["C", 0.6667, 0.3333, 0.4225], ["C", 0.8333, 0.6667, 0.4225], ["C", 0.8333, 0.1667, 0.4225], ["Si", 1.0, 0.5, 0.3809], ["Si", 0.1667, 0.8333, 0.3809], ["Si", 0.0, 0.0, 0.3809], ["Si", 0.1667, 0.3333, 0.3809], ["Si", 0.3333, 0.6667, 0.3809], ["Si", 0.3333, 0.1667, 0.3809], ["Si", 0.5, 0.5, 0.3809], ["Si", 0.6667, 0.8333, 0.3809], ["Si", 0.5, 1.0, 0.3809], ["Si", 0.6667, 0.3333, 0.3809], ["Si", 0.8333, 0.6667, 0.3809], ["Si", 0.8333, 0.1667, 0.3809], ["C", 0.1667, 0.6667, 0.3671], ["C", 0.3333, 0.0, 0.3671], ["C", 0.1667, 0.1667, 0.3671], ["C", 0.3333, 0.5, 0.3671], ["C", 0.5, 0.8333, 0.3671], ["C", 0.5, 0.3333, 0.3671], ["C", 0.6667, 0.6667, 0.3671], ["C", 0.8333, 0.0, 0.3671], ["C", 0.6667, 0.1667, 0.3671], ["C", 0.8333, 0.5, 0.3671], ["C", 0.0, 0.8333, 0.3671], ["C", 0.0, 0.3333, 0.3671], ["H", 0.1667, 0.6667, 0.3435], ["H", 0.3333, 0.0, 0.3435], ["H", 0.1667, 0.1667, 0.3435], ["H", 0.3333, 0.5, 0.3435], ["H", 0.5, 0.8333, 0.3435], ["H", 0.5, 0.3333, 0.3435], ["H", 0.6667, 0.6667, 0.3435], ["H", 0.8333, 0.0, 0.3435], ["H", 0.6667, 0.1667, 0.3435], ["H", 0.8333, 0.5, 0.3435], ["H", 0.0, 0.8333, 0.3435], ["H", 0.0, 0.3333, 0.3435], ["Si", 0.9955, 0.4989, 0.9981], ["Si", 0.1677, 0.8345, 0.9972], ["Si", 0.0047, 0.002, 0.9992], ["Si", 0.1603, 0.3323, 0.0024], ["Si", 0.3383, 0.6709, 0.0003], ["Si", 0.3353, 0.1724, 0.9996], ["Si", 0.5005, 0.4962, 0.0004], ["Si", 0.6619, 0.833, 0.0017], ["Si", 0.5029, 0.0036, 0.0004], ["Si", 0.6625, 0.3342, 0.0019], ["Si", 0.8279, 0.6674, 0.9988], ["Si", 0.836, 0.1672, 0.0004], ["C", 0.1664, 0.6666, 0.0114], ["C", 0.3319, 0.0013, 0.0127], ["C", 0.1671, 0.1682, 0.0143], ["C", 0.3329, 0.5, 0.0127], ["C", 0.4991, 0.836, 0.0155], ["C", 0.4988, 0.333, 0.0158], ["C", 0.6631, 0.6664, 0.0139], ["C", 0.8342, 0.9982, 0.0132], ["C", 0.6691, 0.1693, 0.014], ["C", 0.8317, 0.502, 0.0131], ["C", 0.0002, 0.8324, 0.0124], ["C", 0.9977, 0.3365, 0.0149], ["Si", 0.1663, 0.6666, 0.0543], ["Si", 0.3325, 0.9999, 0.0546], ["Si", 0.1668, 0.1663, 0.0554], ["Si", 0.3335, 0.5001, 0.055], ["Si", 0.4996, 0.8338, 0.0559], ["Si", 0.4995, 0.3329, 0.0561], ["Si", 0.666, 0.6663, 0.0553], ["Si", 0.8337, 0.9995, 0.055], ["Si", 0.6673, 0.1672, 0.0553], ["Si", 0.8334, 0.5005, 0.0549], ["Si", 0.0002, 0.833, 0.0544], ["Si", 0.9991, 0.3342, 0.0556], ["C", 0.1667, 0.5, 0.069], ["C", 0.3333, 0.8333, 0.069], ["C", 0.1667, 1.0, 0.069], ["C", 0.3333, 0.3333, 0.069], ["C", 0.5, 0.6667, 0.069], ["C", 0.5, 0.1667, 0.069], ["C", 0.6667, 0.5, 0.069], ["C", 0.8333, 0.8333, 0.069], ["C", 0.6667, 1.0, 0.069], ["C", 0.8333, 0.3333, 0.069], ["C", 0.0, 0.6667, 0.069], ["C", 0.0, 0.1667, 0.069], ["Si", 0.1667, 0.5, 0.1107], ["Si", 0.3333, 0.8333, 0.1107], ["Si", 0.1667, 1.0, 0.1107], ["Si", 0.3333, 0.3333, 0.1107], ["Si", 0.5, 0.6667, 0.1107], ["Si", 0.5, 0.1667, 0.1107], ["Si", 0.6667, 0.5, 0.1107], ["Si", 0.8333, 0.8333, 0.1107], ["Si", 0.6667, 1.0, 0.1107], ["Si", 0.8333, 0.3333, 0.1107], ["Si", 0.0, 0.6667, 0.1107], ["Si", 0.0, 0.1667, 0.1107], ["C", 0.1667, 0.6667, 0.1245], ["C", 0.3333, 0.0, 0.1245], ["C", 0.1667, 0.1667, 0.1245], ["C", 0.3333, 0.5, 0.1245], ["C", 0.5, 0.8333, 0.1245], ["C", 0.5, 0.3333, 0.1245], ["C", 0.6667, 0.6667, 0.1245], ["C", 0.8333, 0.0, 0.1245], ["C", 0.6667, 0.1667, 0.1245], ["C", 0.8333, 0.5, 0.1245], ["C", 0.0, 0.8333, 0.1245], ["C", 0.0, 0.3333, 0.1245], ["Si", 0.1667, 0.6667, 0.166], ["Si", 0.3333, 0.0, 0.166], ["Si", 0.1667, 0.1667, 0.166], ["Si", 0.3333, 0.5, 0.166], ["Si", 0.5, 0.8333, 0.166], ["Si", 0.5, 0.3333, 0.166], ["Si", 0.6667, 0.6667, 0.166], ["Si", 0.8333, 0.0, 0.166], ["Si", 0.6667, 0.1667, 0.166], ["Si", 0.8333, 0.5, 0.166], ["Si", 0.0, 0.8333, 0.166], ["Si", 0.0, 0.3333, 0.166], ["C", 1.0, 0.5, 0.1797], ["C", 0.1667, 0.8333, 0.1797], ["C", 0.0, 0.0, 0.1797], ["C", 0.1667, 0.3333, 0.1797], ["C", 0.3333, 0.6667, 0.1797], ["C", 0.3333, 0.1667, 0.1797], ["C", 0.5, 0.5, 0.1797], ["C", 0.6667, 0.8333, 0.1797], ["C", 0.5, 1.0, 0.1797], ["C", 0.6667, 0.3333, 0.1797], ["C", 0.8333, 0.6667, 0.1797], ["C", 0.8333, 0.1667, 0.1797], ["Si", 1.0, 0.5, 0.2213], ["Si", 0.1667, 0.8333, 0.2213], ["Si", 0.0, 0.0, 0.2213], ["Si", 0.1667, 0.3333, 0.2213], ["Si", 0.3333, 0.6667, 0.2213], ["Si", 0.3333, 0.1667, 0.2213], ["Si", 0.5, 0.5, 0.2213], ["Si", 0.6667, 0.8333, 0.2213], ["Si", 0.5, 1.0, 0.2213], ["Si", 0.6667, 0.3333, 0.2213], ["Si", 0.8333, 0.6667, 0.2213], ["Si", 0.8333, 0.1667, 0.2213], ["C", 0.1667, 0.6667, 0.2352], ["C", 0.3333, 0.0, 0.2352], ["C", 0.1667, 0.1667, 0.2352], ["C", 0.3333, 0.5, 0.2352], ["C", 0.5, 0.8333, 0.2352], ["C", 0.5, 0.3333, 0.2352], ["C", 0.6667, 0.6667, 0.2352], ["C", 0.8333, 0.0, 0.2352], ["C", 0.6667, 0.1667, 0.2352], ["C", 0.8333, 0.5, 0.2352], ["C", 0.0, 0.8333, 0.2352], ["C", 0.0, 0.3333, 0.2352], ["H", 0.1667, 0.6667, 0.2587], ["H", 0.3333, 0.0, 0.2587], ["H", 0.1667, 0.1667, 0.2587], ["H", 0.3333, 0.5, 0.2587], ["H", 0.5, 0.8333, 0.2587], ["H", 0.5, 0.3333, 0.2587], ["H", 0.6667, 0.6667, 0.2587], ["H", 0.8333, 0.0, 0.2587], ["H", 0.6667, 0.1667, 0.2587], ["H", 0.8333, 0.5, 0.2587], ["H", 0.0, 0.8333, 0.2587], ["H", 0.0, 0.3333, 0.2587], ["Mg", 0.9638, 0.7264, 0.8738], ["B", 0.3075, 0.9434, 0.7177], ["O", 0.8498, 0.5424, 0.8486], ["Mg", 0.5888, 0.7861, 0.6838], ["N", 0.8636, 0.5581, 0.683], ["O", 0.488, 0.9927, 0.6386], ["B", 0.494, 0.8915, 0.8379], ["B", 0.6499, 0.4868, 0.7993], ["N", 0.2004, 0.8899, 0.7414], ["O", 0.5167, 0.8412, 0.9242], ["O", 0.5615, 0.3405, 0.7951], ["O", 0.8029, 0.9177, 0.8162], ["O", 0.3671, 0.097, 0.7165], ["Mg", 0.9061, 0.55, 0.7789], ["B", 0.4568, 0.2602, 0.9004], ["Mg", 0.4579, 0.7333, 0.8887], ["B", 0.127, 0.7537, 0.7584], ["Mg", 0.9528, 0.8382, 0.9396], ["N", 0.0315, 0.2425, 0.9199], ["O", 0.948, 0.1866, 0.7916], ["O", 0.0973, 0.4026, 0.7658], ["B", 0.3638, 0.2403, 0.8459], ["B", 0.5097, 0.4813, 0.8742], ["O", 0.381, 0.3823, 0.7462], ["N", 0.4294, 0.318, 0.8739], ["O", 0.0977, 0.7654, 0.7872], ["N", 0.206, 0.6475, 0.8923], ["O", 0.5308, 0.3602, 0.9227], ["O", 0.7431, 0.5813, 0.7801], ["Mg", 0.3152, 0.4805, 0.8321], ["O", 0.5248, 0.7913, 0.7685], ["N", 0.8545, 0.1743, 0.963], ["Mg", 0.6619, 0.1522, 0.6588], ["O", 0.1361, 0.0713, 0.7563], ["B", 0.2234, 0.0123, 0.7609], ["O", 0.9461, 0.6818, 0.9146], ["B", 0.9061, 0.5731, 0.6524], ["O", 0.161, 0.3448, 0.6384], ["O", 0.4103, 0.5716, 0.794], ["N", 0.3578, 0.1985, 0.9616], ["B", 0.9059, 0.6979, 0.6947], ["N", 0.6641, 0.5543, 0.88], ["B", 0.1192, 0.212, 0.6979], ["O", 0.9717, 0.5005, 0.6388], ["Mg", 0.0043, 0.3513, 0.6618], ["O", 0.3088, 0.296, 0.8259], ["O", 0.4878, 0.3458, 0.7042], ["Mg", 0.1789, 0.1924, 0.9416], ["B", 0.7715, 0.774, 0.7323], ["O", 0.7893, 0.2077, 0.9068], ["Mg", 0.6256, 0.4191, 0.6699], ["N", 0.253, 0.3165, 0.6978], ["O", 0.1569, 0.8495, 0.6378], ["O", 0.6353, 0.8316, 0.9656], ["B", 0.7216, 0.5386, 0.8533], ["O", 0.045, 0.9759, 0.8185], ["Mg", 0.3634, 0.0198, 0.9447], ["B", 0.9878, 0.3265, 0.7864], ["B", 0.5008, 0.7928, 0.9518], ["B", 0.7188, 0.2395, 0.7569], ["O", 0.1341, 0.5165, 0.6904], ["O", 0.0009, 0.8291, 0.6803], ["B", 0.1421, 0.5319, 0.7515], ["O", 0.4994, 0.4848, 0.641], ["N", 0.8925, 0.6831, 0.6364], ["Mg", 0.6595, 0.9475, 0.7441], ["B", 0.798, 0.8725, 0.8844], ["O", 0.8322, 0.8999, 0.7481], ["B", 0.9377, 0.2717, 0.9028], ["B", 0.9966, 0.2435, 0.9502], ["Mg", 0.4727, 0.0634, 0.8687], ["O", 0.444, 0.5595, 0.8666], ["N", 0.9819, 0.0983, 0.6967], ["O", 0.8315, 0.8897, 0.9138], ["B", 0.2483, 0.7612, 0.8691], ["N", 0.8421, 0.1681, 0.6409], ["Mg", 0.7284, 0.5739, 0.9242], ["Mg", 0.3531, 0.2776, 0.7841], ["B", 0.4855, 0.2113, 0.704], ["Mg", 0.9311, 0.4567, 0.7145], ["Mg", 0.9528, 0.4427, 0.8417], ["Mg", 0.3176, 0.8257, 0.6587], ["B", 0.9181, 0.9232, 0.8337], ["O", 0.1743, 0.839, 0.9601], ["N", 0.3992, 0.8525, 0.8614], ["O", 0.395, 0.6323, 0.6914], ["O", 0.3682, 0.693, 0.9641], ["Mg", 0.4585, 0.5944, 0.7492], ["O", 0.5062, 0.7856, 0.8216], ["Mg", 0.1886, 0.9199, 0.8203], ["O", 0.7203, 0.9979, 0.6994], ["O", 0.9801, 0.4903, 0.9618], ["N", 0.8923, 0.8631, 0.8623], ["Mg", 0.6619, 0.7383, 0.8419], ["O", 0.8802, 0.2601, 0.6995], ["O", 0.1319, 0.3145, 0.9665], ["B", 0.8577, 0.1247, 0.7006], ["O", 0.6667, 0.8565, 0.8752], ["O", 0.8717, 0.7314, 0.7222], ["Mg", 0.7379, 0.0002, 0.9311], ["O", 0.8153, 0.6735, 0.9634], ["O", 0.6362, 0.7111, 0.7209], ["O", 0.9224, 0.3918, 0.801], ["Mg", 0.9673, 0.0143, 0.7832], ["O", 0.9993, 0.9566, 0.6368], ["O", 0.7833, 0.3672, 0.7464], ["O", 0.6422, 0.5419, 0.8278], ["O", 0.0285, 0.0132, 0.9634], ["Mg", 0.0296, 0.9521, 0.7216], ["O", 0.1616, 0.5095, 0.8463], ["Mg", 0.8628, 0.0041, 0.6563], ["B", 0.4981, 0.335, 0.9542], ["O", 0.4147, 0.1166, 0.9046], ["O", 0.2724, 0.5816, 0.7356], ["B", 0.4779, 0.7188, 0.7939], ["O", 0.3221, 0.0664, 0.7829], ["N", 0.0645, 0.6054, 0.7476], ["O", 0.5965, 0.2192, 0.69], ["O", 0.3421, 0.8701, 0.6992], ["O", 0.6759, 0.8339, 0.6422], ["N", 0.6558, 0.1092, 0.7691], ["B", 0.368, 0.3457, 0.7179], ["B", 0.01, 0.8295, 0.6481], ["B", 0.2625, 0.5815, 0.7049], ["O", 0.6669, 0.3301, 0.6371], ["Mg", 0.0962, 0.6523, 0.9331], ["Mg", 0.7908, 0.307, 0.9448], ["O", 0.5118, 0.0067, 0.9651], ["O", 0.6415, 0.3338, 0.9652], ["O", 0.5836, 0.0392, 0.8309], ["B", 0.1356, 0.5167, 0.8761], ["O", 0.509, 0.4704, 0.9648], ["O", 0.3279, 0.6664, 0.6381], ["Mg", 0.5148, 0.1394, 0.8005], ["Mg", 0.3295, 0.4886, 0.6598], ["Mg", 0.7484, 0.0639, 0.8065], ["O", 0.3728, 0.117, 0.8396], ["O", 0.9969, 0.3907, 0.8826], ["O", 0.1514, 0.7908, 0.8554]]}, "definitions": "The barrier for holes is the channel's valence edge less the insulator's, and that for electrons is the insulator's conduction edge less the channel's. By our own rule, the glass's valence edge passes over one filled level for every 20 anions, which in oxides usually puts it 0.2 to 0.7 eV under the highest, and with nitrogen can put it further. Its conduction edge passes over up to as many empty levels that are spread over fewer than ten atoms.", "run_times": ["r²SCAN and HSE06 on the channel's crystal (8 atoms): 8 s on 16 vCPUs (Intel Xeon).", "melt, quench and vibrations of the glass with PET-MAD, 6 runs (137 atoms): 1,331 to 2,767 s each on 4 vCPUs (AMD EPYC, Intel Xeon).", "r²SCAN relaxation of the glass in the DFT code, 6 runs (137 atoms): 206 to 700 s each on 16 vCPUs (AMD EPYC, Intel Xeon).", "levels of the glass in the DFT code, once with HSE06 and twice with dielectric-dependent PBE0, 6 runs (137 atoms): 286 to 802 s each on 16 vCPUs (AMD EPYC, Intel Xeon).", "melt and quench of the insulator on the channel with PET-MAD, 10 runs (307 atoms): 1,260 to 2,042 s each on 16 vCPUs (AMD EPYC).", "r²SCAN relaxation of the stack in the DFT code, 10 runs (403 atoms): 172 to 356 s each on 16 vCPUs (AMD EPYC, Intel Xeon)."]}